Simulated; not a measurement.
{"formula": "Nb6NiRh", "space_group": "Pm-3", "property": "orbital make-up of the electronic states", "method": {"name": "r²SCAN, with Löwdin's projections of the states", "program": "our DFT code", "known_error": "In our tests on 61 crystals, our DFT code and VASP agreed within 0.05 eV on a centre and 1 point on a share nine times in ten, but another choice of orbitals often changes a share by 10 to 60% of itself, and typically moves a centre by 0.1 eV, or by 0.3 for an early metal's d and 0.7 for a metal's p."}, "notes": ["Our DFT code projects the states on free atoms' orbitals, made orthogonal by Löwdin's method, and our own script averages over energy, so counts and shares are approximate.", "A shell's centre is the mean energy of the middle 80% of its filled states, over all its element's atoms, and its marks are the means around their 10% and 90% points. Its count includes its share of the bonds, so a formally empty shell has one too.", "Energies are from the Fermi level, and states are counted down to −12 eV, or −17 for Nb 4d. A shell may have gaps between its marks, so its centre is a mean and needn't be a level. Weight in a distant band can pull a mark far out, and the centre too.", "Densities of states are of both spins, and are converged to about 5%, except beside narrow peaks and in dips. Those at the Fermi level are averaged over about 0.1 eV, so beside a steep edge they take in its tail.", "The rest of the states lies in shells that aren't named, such as most elements' outer s, or in no orbital, as between the atoms. Most metals' empty p shells aren't projected on, so their neighbours' counts and shares take in part of that weight."], "values": {"filled_shells": {"Nb 4d": {"electrons_per_atom": 4.2, "centre_eV": -2.22, "lower_mark_eV": -4.2, "upper_mark_eV": -0.6}, "Ni 3d": {"electrons_per_atom": 8.7, "centre_eV": -2.1, "lower_mark_eV": -3.0, "upper_mark_eV": -0.8}, "Rh 4d": {"electrons_per_atom": 8.1, "centre_eV": -3.32, "lower_mark_eV": -4.3, "upper_mark_eV": -1.5}}, "states_at_the_fermi_level_per_eV_per_atom": 0.76, "mean_states_per_eV_per_atom_in_ranges_from_the_fermi_level": {"−1.5 to 0 eV": 1.08, "−0.3 to 0 eV": 0.8, "0 to 0.3 eV": 0.82, "0 to 1.5 eV": 0.92}, "shares_at_the_fermi_level_percent": {"Nb 4d": 68, "Ni 3d": 20, "Rh 4d": 6, "the rest": 6}, "states_at_the_fermi_level_per_eV_per_atom_of_its_element": {"Nb 4d": 0.69, "Ni 3d": 1.22, "Rh 4d": 0.33}}, "structure": {"cell": {"a": 5.11}, "sites": [["Nb", "6f", 0.2493, 0, 0.5], ["Ni", "1a", 0, 0, 0], ["Rh", "1b", 0.5, 0.5, 0.5]], "relaxed_in": "r²SCAN", "starting_structure": "a calculated one, made by putting other elements into a structure from the Materials Project or the Crystallography Open Database and relaxing it with the learned potential PET-OMat"}, "ground_state": {"method": "r²SCAN", "program": "our DFT code", "energy_above_hull_meV_per_atom": 33, "magnetic_order": "none"}, "notes_on_the_results": {"notes": ["Within 1.5 eV of the Fermi level the density of states, per eV and atom and averaged over about 0.1 eV, is highest (1.61) at −1.40 eV. It stays above half of that from −2.88 to −0.43 eV, which reaches beyond those 1.5 eV. Within 1.5 eV of the Fermi level it is lowest (0.48) at the upper end of that range."]}, "run_times": {"this_property": ["Our DFT code, r²SCAN single point with density of states (8 atoms, 7×7×7 k-mesh, 13×13×13 k-mesh for the density of states): 29 s on 4 vCPUs (AMD EPYC)."]}}